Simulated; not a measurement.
{"formula": "SrAu3Zn2", "space_group": "Cmcm", "property": "relaxed structure and formation energy", "method": {"name": "r²SCAN", "program": "dft", "known_error": "On alloys and other crystals with few anions or none in our tests, it missed measured formation enthalpies by 0.05 eV per atom and volumes by 1.5% on average. Its competing phases and elements may have used any of our builds. Put on one zero, their energies agreed within 0.13 meV per atom in nine of ten, but about one magnetic run in fifty ended in another state."}, "notes": ["A learned potential took the relaxation's first steps, and DFT finished it. No distortion of lower symmetry was looked for, except any that an order of spins or orbitals brings, so the crystal may be unstable against one.", "The values with spin–orbit coupling rest on a further run, with no atom moved. All the others leave it out.", "The hull is built from a list of measured and predicted phases of these elements, in the same method. Most of those were relaxed by a learned potential and then loosely by DFT, which in a few left the potential's cell as it was.", "In our tests the cohesive energies of 22 transition metals missed by 0.4 eV per atom on average, and a compound carries its elements' errors in proportion.", "The states at the Fermi level are averaged over about 0.1 eV.", "A label such as Au1 counts that element's sites, in the structure's order.", "The formation energy is relative to fcc Sr (ferromagnetic in r²SCAN, unlike the real metal; the moments lower that metal by about 8 meV per Sr atom), fcc Au and hcp Zn.", "Our list of phases has no other structure of this formula, so none was compared."], "values": {"formation_energy_eV_per_atom": -0.549, "energy_above_hull_meV_per_atom": 6, "cohesive_energy_eV_per_atom": 3.05, "band_gap_eV": 0.0, "states_at_fermi_level_per_eV_per_atom": 0.3, "unenhanced_sommerfeld_coefficient_mJ_per_K2_per_mol_of_atoms": 0.7, "density_g_per_cm3": 10.73, "volume_Å3_per_atom": 20.87, "magnetic_order": "none", "formation_energy_with_spin_orbit_eV_per_atom": -0.556, "band_gap_with_spin_orbit_eV": 0.0, "states_at_fermi_level_with_spin_orbit_per_eV_per_atom": 0.32, "dimensions_of_bonding": 3, "is_polar": false, "nearest_neighbours_Å": {"Au–Zn": 2.56, "Sr–Au": 3.3}, "neighbours": {"Sr": "11 Au (9 at 3.30 to 3.43 and 2 at 4.10 Å), 8 Zn (4 at 3.75 and 4 at 3.78 Å) and 2 Sr at 4.26 Å", "Au1": "4 Zn at 2.69 Å, 4 Au (2 at 2.76 and 2 at 2.92 Å) and 3 Sr (1 at 3.30 and 2 at 3.43 Å)", "Au2": "4 Zn (2 at 2.56 and 2 at 2.82 Å), 3 Au (1 at 2.76 and 2 at 3.03 Å) and 4 Sr (2 at 3.36, 1 at 3.42 and 1 at 4.10 Å) [2 more Au at 4.03 to 4.15 Å]", "Zn": "6 Au (2 at 2.56, 2 at 2.69 and 2 at 2.82 Å), 2 Zn at 2.68 Å and 4 Sr (2 at 3.75 and 2 at 3.78 Å) [distorted icosahedron]"}, "lowest_mixture_of_other_formulas": [{"formula": "Sr2Au6Zn3", "space_group": "R-3c", "share_of_atoms": 0.802, "formation_energy_eV_per_atom": -0.593, "structure_is_from": "the Materials Project"}, {"formula": "SrAu4Zn9", "space_group": "I4/mcm", "share_of_atoms": 0.146, "formation_energy_eV_per_atom": -0.346, "structure_is_by_analogy": true}, {"formula": "SrAu2Zn2", "space_group": "I4/mmm", "share_of_atoms": 0.052, "formation_energy_eV_per_atom": -0.558, "structure_is_from": "OQMD"}], "energy_above_that_mixture_meV_per_atom": 6}, "structure": {"cell": {"a": 10.677, "b": 8.758, "c": 5.356}, "sites": [["Sr", "4c", 0, 0.1895, 0.25], ["Au", "4c", 0, 0.566, 0.25], ["Au", "8g", 0.1888, 0.7821, 0.25], ["Zn", "8e", 0.2888, 0, 0]], "relaxed_in": "r²SCAN", "before_relaxation": {"source": "a calculated one from the Alexandria database", "space_group": "Cmcm", "cell": {"a": 10.777, "b": 8.875, "c": 5.433}, "sites": [["Sr", "4c", 0, 0.1918, 0.25], ["Au", "4c", 0, 0.5643, 0.25], ["Au", "8g", 0.1885, 0.7814, 0.25], ["Zn", "8e", 0.2878, 0, 0]]}}, "notes_on_the_results": {"notes": ["The relaxed crystal is itself among the listed phases, one from Alexandria.", "No lower state came from starting with parallel spins.", "Its electrons could fill whole bands, but these overlap the next by at least 1.90 eV."]}, "run_times": {"relaxation_and_ground_state": ["The learned potential PET-MAD, first guess at the structure, which DFT may not use (12 atoms): 13 s on 4 vCPUs (AMD EPYC).", "r²SCAN single point, 4 runs (12 atoms): from 16 s (48 k-points, spin-polarised) to 31 s (128 k-points, spin-polarised, light settings) on 4 vCPUs (AMD EPYC), summing to 88 s.", "r²SCAN single point (12 atoms, 360 k-points): 11 s on 16 vCPUs (AMD EPYC).", "r²SCAN relaxation, 2 runs (12 atoms): 15 s (180 k-points, 6 steps) and 20 s (360 k-points, 5 steps) on 16 vCPUs (AMD EPYC).", "r²SCAN single point with band energies (12 atoms, 192 k-points, bands at 171 k-points): 23 s on 16 vCPUs (AMD EPYC).", "r²SCAN single point with density of states (12 atoms, 90 k-points, 720-point k-mesh for the density of states): 15 s on 16 vCPUs (AMD EPYC).", "r²SCAN+SOC single point with density of states (12 atoms, 90 k-points, 720-point k-mesh for the density of states): 56 s on 16 vCPUs (AMD EPYC).", "Together these used 44 vCPU-minutes."]}}